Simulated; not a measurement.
{"formula": "BaSe2S", "space_group": "P-42_1m", "property": "phonon spectrum", "method": {"name": "harmonic phonons by finite displacements in r²SCAN+rVV10", "program": "The DFT code for the forces and phonopy 4.13 for the interpolation, with our own scripts for the force constants and sums", "known_error": "In our tests of r²SCAN on insulators without moments, the highest optical frequency at Γ, without any longitudinal shift, was typically 1.3% from the measured one (91 crystals) and the entropy at 298 K 1.2% (62), with nine in ten within about 6 and 4%, but one soft polar mode was 30% too low."}, "notes": ["The force constants are from frozen waves at 7 distinct wavevectors, on a superlattice that is at least 16 Å across.", "The LO–TO splitting is from Born charges and ε∞ found by perturbation theory with r²SCAN.", "The optical frequencies at Γ are without the shift of the longitudinal modes.", "The sums over the modes are given whether or not the crystal survives to each temperature, and leave out anharmonicity and thermal expansion.", "An instability between the calculated wavevectors could be missed, as could a weak one to a uniform strain.", "The Debye temperature is that of a Debye spectrum with the same mean frequency, and can lie far from the usual one, which rests on the sound waves.", "The dispersion's lines are in the reciprocal axes of the conventional cell, and run from Γ up to the wave that doubles the primitive cell. A point with * is interpolated, which is least sure for the lowest branches, and can make a real mode imaginary. At ζ = 0 the longitudinal modes have their shift for that direction.", "The remaining notes are on the crystal's structure and ground state.", "The gap in r²SCAN+rVV10 is typically 20 to 30% too narrow, by our tests."], "structure": {"cell": {"a": 7.139, "c": 4.301}, "sites": [["Ba", "2a", 0, 0, 0], ["Se", "4e", 0.1872, 0.6872, 0.4787], ["S", "2c", 0, 0.5, 0.1984]], "relaxed_in": "r²SCAN+rVV10", "starting_structure": "a calculated one from the Open Quantum Materials Database"}, "values": {"has_imaginary_modes": false, "highest_frequency_cm-1": 366, "optical_frequencies_at_gamma_cm-1": [66, 66, 74, 75, 80, 80, 101, 101, 104, 123, 124, 124, 131, 137, 143, 150, 150, 330, 335, 364, 364], "highest_longitudinal_frequency_at_gamma_cm-1": 365, "frequencies_at_zone_boundary_cm-1": {"M": [27, 27, 52, 52, 62, 62, 77, 77, 107, 107, 108, 108, 122, 122, 134, 134, 140, 140, 149, 149, 332, 332, 366, 366], "Z": [30, 30, 60, 60, 74, 76, 76, 85, 102, 105, 105, 117, 117, 120, 120, 136, 140, 144, 149, 149, 335, 340, 366, 366], "A": [48, 48, 64, 64, 72, 72, 84, 84, 100, 100, 102, 102, 122, 122, 126, 126, 138, 138, 152, 152, 337, 337, 366, 366], "X": [49, 49, 54, 54, 66, 66, 70, 70, 85, 85, 110, 110, 117, 117, 136, 136, 142, 142, 153, 153, 332, 332, 365, 365], "R": [49, 49, 56, 56, 78, 78, 87, 87, 99, 99, 104, 104, 111, 111, 131, 131, 140, 140, 151, 151, 336, 336, 365, 365]}, "dispersion_cm-1": {"(ζ, 0, 0)": {"ζ = 0": [0, 0, 0, 66, 72, 74, 75, 81, 85, 101, 102, 104, 123, 124, 131, 137, 143, 149, 150, 150, 330, 335, 364, 365], "ζ = 1/8*": [13, 16, 20, 66, 70, 72, 75, 80, 83, 99, 103, 106, 122, 123, 132, 137, 142, 149, 151, 151, 330, 335, 364, 365], "ζ = 1/4*": [26, 30, 38, 66, 67, 68, 77, 77, 80, 96, 106, 108, 120, 121, 134, 136, 140, 147, 152, 152, 330, 334, 364, 365], "ζ = 3/8*": [38, 44, 53, 58, 63, 67, 73, 74, 81, 91, 109, 110, 117, 118, 135, 136, 140, 145, 152, 153, 331, 333, 364, 365], "ζ = 1/2": [49, 49, 54, 54, 66, 66, 70, 70, 85, 85, 110, 110, 117, 117, 136, 136, 142, 142, 153, 153, 332, 332, 365, 365]}, "(ζ, ζ, 0)": {"ζ = 0": [0, 0, 0, 66, 72, 74, 75, 81, 85, 101, 102, 104, 123, 124, 131, 137, 143, 149, 150, 150, 330, 335, 364, 365], "ζ = 1/8*": [10, 18, 34, 65, 71, 71, 74, 75, 85, 100, 102, 107, 121, 127, 132, 136, 141, 147, 149, 152, 330, 334, 364, 365], "ζ = 1/4*": [18, 35, 55, 63, 63, 65, 70, 75, 86, 100, 105, 110, 119, 131, 132, 135, 140, 142, 148, 153, 331, 333, 365, 365], "ζ = 3/8*": [24, 37, 47, 56, 63, 63, 76, 80, 93, 104, 107, 110, 120, 128, 133, 135, 139, 140, 148, 150, 332, 333, 365, 365], "ζ = 1/2": [27, 27, 52, 52, 62, 62, 77, 77, 107, 107, 108, 108, 122, 122, 134, 134, 140, 140, 149, 149, 332, 332, 366, 366]}, "(0, 0, ζ)": {"ζ = 0": [0, 0, 0, 66, 66, 74, 75, 81, 81, 101, 101, 123, 124, 124, 131, 131, 137, 150, 150, 152, 332, 335, 364, 364], "ζ = 1/8*": [21, 21, 33, 68, 68, 73, 73, 76, 77, 103, 103, 121, 124, 124, 129, 132, 137, 149, 149, 151, 332, 336, 364, 364], "ζ = 1/4*": [40, 40, 57, 57, 63, 72, 72, 76, 83, 105, 105, 119, 123, 123, 126, 135, 137, 148, 149, 149, 333, 338, 365, 365], "ζ = 3/8*": [38, 38, 55, 55, 75, 75, 75, 82, 94, 105, 105, 117, 121, 121, 121, 136, 139, 145, 149, 149, 334, 339, 365, 365], "ζ = 1/2": [30, 30, 60, 60, 74, 76, 76, 85, 102, 105, 105, 117, 117, 120, 120, 136, 140, 144, 149, 149, 335, 340, 366, 366]}}, "density_of_states": {"bin_width_cm-1": 20, "percent_of_modes": [0, 3, 12, 15, 10, 16, 16, 11, 0, 0, 0, 0, 0, 0, 0, 0, 8, 0, 8]}, "mean_frequency_cm-1": 141, "mean_frequency_by_element_cm-1": {"Ba": 80, "Se": 126, "S": 232}, "debye_temperature_of_the_mean_frequency_K": 270, "widest_gap_cm-1": 177, "branch_groups": [{"branches": 20, "range_cm-1": [0, 153], "kinetic_energy_percent": {"Se": 54, "Ba": 30, "S": 16}}, {"branches": 2, "range_cm-1": [330, 340], "kinetic_energy_percent": {"S": 68, "Se": 32}}, {"branches": 2, "range_cm-1": [364, 366], "kinetic_energy_percent": {"S": 77, "Se": 23}}], "zero_point_energy_meV_per_atom": 26.2, "vibrational_free_energy_meV_per_atom": {"50 K": 25, "100 K": 19, "200 K": -7, "298 K": -44, "600 K": -199, "1000 K": -466}, "vibrational_entropy_J_per_K_mol_atoms": {"50 K": 6.8, "100 K": 17.1, "200 K": 31.2, "298 K": 40.4, "600 K": 57.4, "1000 K": 70.0}, "isochoric_heat_capacity_J_per_K_mol_atoms": {"50 K": 11.3, "100 K": 18.1, "200 K": 22.3, "298 K": 23.6, "600 K": 24.6, "1000 K": 24.8}, "isochoric_specific_heat_at_298_K_J_per_g_K": 0.289, "mean_on_site_force_constant_N_per_m": {"Ba": 60, "Se": 102, "S": 128}, "rms_displacement_along_one_axis_at_298_K_Å": {"Ba": 0.121, "Se": 0.117, "S": 0.122}, "rms_displacement_along_one_axis_at_0_K_Å": {"Ba": 0.043, "Se": 0.047, "S": 0.058}, "rms_displacement_by_axis_at_298_K_Å": {"Ba": {"c": 0.102, "perpendicular to c": 0.13}, "Se": {"c": 0.128, "perpendicular to c": 0.111}, "S": {"c": 0.116, "perpendicular to c": 0.124}}}, "ground_state": {"method": "r²SCAN+rVV10", "program": "dft", "energy_above_hull_meV_per_atom": 52, "magnetic_order": "none"}, "notes_on_the_results": {"notes": ["The zone's boundary is listed only where a wave doubles the cell. The softest mode there has 74% of its kinetic energy on Ba and 26% on Se, and moves the atoms mostly perpendicular to c. Ba moves furthest."]}, "run_times": {"this_property": ["r²SCAN+rVV10 single point (8 atoms, 128 k-points): 15 s on 4 vCPUs (AMD EPYC).", "r²SCAN+rVV10 single point, 46 runs: from 8 s (8 atoms, 128 k-points) to 72 s (32 atoms, 32 k-points) on 16 vCPUs, summing to 18 min.", "r²SCAN DFPT permittivity and Born charges with their ground state (8 atoms, 90 k-points, further k-points of its own for the field's response): 25 s on 16 vCPUs (AMD EPYC).", "phonopy, phonon spectrum and thermal properties from given force constants (8 atoms): 2 s on 4 vCPUs (AMD EPYC).", "phonopy, phonon density of states from given force constants (8 atoms): 2 s on 4 vCPUs (AMD EPYC).", "phonopy, phonon dispersion from given force constants (8 atoms): 2 s on 4 vCPUs (AMD EPYC).", "Together these used 5.1 vCPU-hours."]}}